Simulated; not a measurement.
{"formula": "NaCo(SO4)2", "space_group": "C2/m", "property": "electric field gradients and quadrupole couplings", "method": {"name": "r²SCAN+U (U = 2.3 eV on Co)", "program": "dft", "known_error": "In our tests on 74 crystals, none a known magnet or with a U, 83 quadrupole couplings lay typically 10% from the measured ones, but small ones can be far off, and in four salts with nearly degenerate d orbitals Fe's Mössbauer splittings were mostly 1.6 to 3 times too large."}, "notes": ["The gradients are for atoms at rest. Vzz is the tensor's principal value of largest size. A coupling is the size of eQVzz/h, for the isotope's tabulated quadrupole moment Q (Stone, IAEA, INDC(NDS)-0833, 2021). A site's number counts its element's sites in the structure's order.", "The gradients are those of the magnetic state, whose order, uneven filling of the orbitals or slight distortion can give a site a gradient or an asymmetry that the structure's symmetry forbids. Where it makes a site's atoms differ, the largest is given. An NQR line leaves out the hyperfine field of that order, which would split it.", "The remaining notes are on the crystal's structure and ground state.", "In our tests on oxides, the gap in r²SCAN with a U missed measured ones by 0.5 eV on average, and was about as often too wide as too narrow.", "r²SCAN+U can choose the wrong magnetic order, or give one to a crystal that really has none."], "caution": "The crystal's structure or ground state is in some doubt; see the notes after the results.", "structure": {"cell": {"a": 7.946, "b": 5.191, "c": 7.025, "beta": 92.21}, "sites": [["Na", "2a", 0, 0, 0], ["Co", "2c", 0, 0, 0.5], ["S", "4i", 0.361, 0, 0.719], ["O", "4i", 0.2423, 0, 0.5505], ["O", "4i", 0.2813, 0, 0.8995], ["O", "8j", 0.0294, 0.2665, 0.2954]], "relaxed_in": "r²SCAN+U (U = 2.3 eV on Co)", "starting_structure": "a calculated one, made by putting other elements into a structure from the Materials Project or the Crystallography Open Database and relaxing it with the learned potential PET-OMat"}, "values": {"sites": {"Na": {"Vzz_1e21_V_per_m2": -1.0, "asymmetry": 0.58, "Vzz_axis": "at 23° to its shortest bond (to O)", "isotope": "23Na", "quadrupole_coupling_size_MHz": 2.52, "highest_NQR_line_MHz": 1.33}, "Co": {"Vzz_1e21_V_per_m2": -19.3, "asymmetry": 0.15, "isotope": "59Co", "quadrupole_coupling_size_MHz": 196, "highest_NQR_line_MHz": 41.9}, "S": {"Vzz_1e21_V_per_m2": -2.96, "asymmetry": 0.27, "isotope": "33S", "quadrupole_coupling_size_MHz": 4.96, "highest_NQR_line_MHz": 2.51}, "O1": {"Vzz_1e21_V_per_m2": 14.1, "asymmetry": 0.09, "isotope": "17O", "quadrupole_coupling_size_MHz": 8.72, "highest_NQR_line_MHz": 2.61}, "O2": {"Vzz_1e21_V_per_m2": 12.4, "asymmetry": 0.11, "isotope": "17O", "quadrupole_coupling_size_MHz": 7.69, "highest_NQR_line_MHz": 2.3}, "O3": {"Vzz_1e21_V_per_m2": 14.0, "asymmetry": 0.23, "isotope": "17O", "quadrupole_coupling_size_MHz": 8.65, "highest_NQR_line_MHz": 2.57}}}, "ground_state": {"method": "r²SCAN+U", "program": "dft", "energy_above_hull_meV_per_atom": 13, "magnetic_order": "antiferromagnetic", "kind_of_order_is_decided_in_this_method": false}, "notes_on_the_results": {"notes": ["The remaining notes are on the crystal's structure and ground state.", "The electrons with a U may settle in several states, and this is the lowest that a search found in this cell."]}, "run_times": {"this_property": ["r²SCAN+U single point with electric field gradients (24 atoms, 144 k-points, spin-polarised): 37 s on 16 vCPUs (Intel Xeon)."]}}